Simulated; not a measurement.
{"formula": "VN3S2Br2", "space_group": "P-1", "property": "refractive index and optical absorption", "method": {"name": "r²SCAN+rVV10 by independent particles, moved to HSE06's gap, without excitons, local fields, phonons or spin–orbit coupling", "program": "dft", "known_error": "In our tests on 54 crystals with direct gaps over 1.2 eV, it missed the refractive index measured below the gap by 3% on average, while Abbe numbers were about a quarter too high, and absorption near the edge was often only half the measured."}, "notes": ["Local fields would lower the index and the absorption most for light polarised perpendicular to its chains.", "The onsets share the error of HSE06's gap. We have no test on such crystals, and in our tests on other compounds of early transition metals HSE06 was usually wider than the measured gap, mostly an edge of absorption, by 0.4 to 1.0 eV.", "Coordinates of k are in the reciprocal axes of the conventional cell."], "caution": "Some of these results are doubtful; see the notes after them.", "structure": {"cell": {"a": 5.922, "b": 7.405, "c": 7.967, "alpha": 89.14, "beta": 80.05, "gamma": 71.31}, "sites": [["V", "2i", 0.2425, 0.4891, 0.3634], ["N", "2i", 0.0553, 0.1491, 0.8671], ["N", "2i", 0.0751, 0.3762, 0.61], ["N", "2i", 0.3426, 0.5953, 0.1852], ["S", "2i", 0.2216, 0.2052, 0.7124], ["S", "2i", 0.2298, 0.7609, 0.0669], ["Br", "2i", 0.2676, 0.1939, 0.2255], ["Br", "2i", 0.3284, 0.7177, 0.5638]], "relaxed_in": "r²SCAN+rVV10", "starting_structure": "a calculated one from the Materials Project"}, "values": {"refractive_index_at_long_wavelengths": 2.45, "electronic_permittivity": 5.98, "refractive_index_at_589_nm": 2.65, "refractive_index_at_589_nm_by_polarisation": {"at 46° from b": 2.33, "at 48° from c": 2.61, "at 52° from b": 2.98}, "birefringence_at_long_wavelengths": 0.47, "birefringence_at_589_nm": 0.653, "abbe_number": null, "onset_of_direct_absorption_at_1_per_μm_eV": 1.64, "onset_above_band_gap_eV": 0.07, "onset_of_direct_absorption_at_10_per_μm_eV": 2.72, "direct_absorption_at_589_nm_per_μm": 4.0, "efficiency_of_an_ideal_solar_cell_0.5_μm_thick_by_direct_absorption_percent": 28.1}, "ground_state": {"method": "r²SCAN+rVV10", "program": "dft", "energy_above_hull_meV_per_atom": 321, "magnetic_order": "none"}, "notes_on_the_results": {"notes": ["Every transition is moved up by 0.78 eV, which makes the least direct gap 1.63 eV, as in HSE06. The band gap in HSE06 is 1.56 eV, and without phonons nothing is absorbed between the two.", "The transition across r²SCAN+rVV10's least direct gap, at a point near k = (0.2, 0.53, 0.02), is weak: its Kane energy 2|p|²/m is 0.02 eV, as a mean over polarisations. The first transition at that point whose mean Kane energy is 1 eV or more lies 2.76 eV higher.", "The polarisations' onsets lie close together: their spread, from where one reaches 1 per μm to where all do, is 0.07 eV.", "Up to 9 eV, the mean ε₂, smoothed by 0.1 eV, has 6 peaks, of which the lowest in energy and the most prominent are 1.5 at 1.9 eV, 9.6 at 3.4 eV, 5.0 at 4.5 eV and 5.2 at 6.4 eV.", "Light of 589 nm lies above the direct gap, so the index there is the real part of a complex one, which we haven't tested and which can change fast with the wavelength. The mean index rises by 0.1339 from 656 to 486 nm, for an Abbe number of 12.4, which doesn't count, since the crystal absorbs at or near those wavelengths.", "Sunlight (AM1.5G) offers 26.7 mA/cm² above the band gap of 1.56 eV, of which a film 500 nm thick on a mirror, with no reflection at its front, absorbs 24.2 by direct transitions. With only the radiative loss of a perfect absorber with that gap, a film's efficiency would be 28.1%.", "The remaining notes are on the crystal's structure and ground state.", "At its size, the gap in r²SCAN+rVV10 is typically 20 to 40% too narrow, by our tests, and can be under half the real one."]}, "run_times": {"this_property": ["HSE06 single point with band energies (16 atoms, 60 k-points, bands at 10 k-points): 24 s on 32 vCPUs (AMD EPYC).", "r²SCAN+rVV10 single point with independent-particle optics (16 atoms, 120 k-points, 60-point k-mesh for the optics, 127 bands, k·p interpolation between the k-points): 32 s on 16 vCPUs (AMD EPYC).", "r²SCAN+rVV10 single point with independent-particle optics (16 atoms, 120 k-points, 1 k-point for the optics, 33 empty bands): 26 s on 16 vCPUs (AMD EPYC).", "Together these used 28 vCPU-minutes."]}}